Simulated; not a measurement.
{"formula": "SrNb2O4", "space_group": "Pbcm", "property": "self-trapping of a carrier as a small polaron", "of": {"carrier": "electron"}, "method": {"name": "r²SCAN supercell at one k-point, searched from several distortions in PBEsol, with the carrier's self-interaction avoided by taking its energy from an orbital of the distorted, neutral cell and its forces from a run with a twentieth of it", "program": "VASP 6.6.1, with our DFT code for the permittivities", "known_error": "In 34 cases in oxides and halides, of which only three were free holes, it agreed with measurement on whether a carrier traps itself."}, "notes": ["A starting distortion around a single atom was calculated for Nb and Sr, and for no other element.", "Only a few of the crystal's bonds and sites were distorted, so a trap elsewhere isn't ruled out.", "The remaining notes are on the crystal's structure and ground state.", "The gap in r²SCAN is typically 20 to 30% too narrow, by our tests."], "values": {"trapping_energy_eV": 0.0}, "structure": {"cell": {"a": 5.092, "b": 12.537, "c": 5.879}, "sites": [["Sr", "4d", 0.1987, 0.0036, 0.25], ["Nb", "4c", 0.3454, 0.25, 0], ["Nb", "4d", 0.1572, 0.7472, 0.25], ["O", "4d", 0.4876, 0.6461, 0.25], ["O", "4d", 0.4886, 0.8507, 0.25], ["O", "8e", 0.0093, 0.1445, 0.5044]], "relaxed_in": "r²SCAN", "starting_structure": "a calculated one from the Materials Project"}, "ground_state": {"method": "r²SCAN", "program": "our DFT code", "energy_above_hull_meV_per_atom": 0, "magnetic_order": "none"}, "notes_on_the_results": {"notes": ["The supercell has 112 atoms, and its images lie 11.8 Å apart. In that cell, at one mean-value k-point, away from Γ, VASP relaxed four starting distortions with PBEsol, in which none bound the electron, and then the likeliest of them with r²SCAN. In r²SCAN, at that k-point, the undistorted cell's lowest empty orbital is 69% on Nb, 22% on O and 9% on Sr, counting only what lies within spheres about the atoms, which would miss much of it if it is s-like.", "No self-trapped electron was found. From the likeliest starting structure it spread too far to count as localised in both functionals, even when the forces that it exerts on the atoms were artificially increased. So the trapping energy is given as 0. A large polaron, wider than the cell, isn't ruled out."]}, "run_times": {"this_property": ["Our DFT code, r²SCAN single point (28 atoms, 24 k-points): 16 s on 4 vCPUs (Intel Xeon 6975P-C).", "Our DFT code, r²SCAN DFPT Γ-point phonons, permittivity and Born charges with their ground state (28 atoms, 48 k-points, further k-points of its own for the field's response): 2.4 min on 16 vCPUs (AMD EPYC).", "pydefect, finite-size charge corrections, 2 runs: 3 to 4 s each on 4 vCPUs."]}}